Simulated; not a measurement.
{"series": "Adatoms on Co(0001) with Ta in a quarter of its top layer", "what_changes": "the adatom", "about": "These values are gathered from the members' own records, and the series may have further members that aren't given here. A pair of members is compared in the methods that have both. The methods disagree on it if two put it in opposite orders, each by more than any stated margin, and it's otherwise too close to tell if one is within that margin. Signs are counted likewise. A percentage is null where the mean size is within the margin. Agreement between methods doesn't show that they're right.", "quantities": [{"quantity": "barrier for hopping, in the easiest direction, in eV", "methods_and_checks": ["Plane-wave PAW in the DFT code. Sites and paths were searched on a learned potential that was corrected to each member's first method, and were converged in every semilocal one, while any hybrid's values are single points. A barrier for hopping is the highest saddle on the lowest route that was found from the adatom's lowest site to a copy of it, less that site's energy. On flat faces, mostly of metals, r²SCAN+rVV10's barriers have a median error of 26% against 87 measurements, which misses our mark of 20%. No strained, capped, alloyed or partly covered metal was among them."], "members": [{"member": "Co", "RPBE": 0.704, "r²SCAN+rVV10": 0.735}, {"member": "Cu", "RPBE": 0.382, "r²SCAN+rVV10": 0.491}, {"member": "Mo", "RPBE": 1.18, "r²SCAN+rVV10": 0.944}, {"member": "Ru", "RPBE": 0.485, "r²SCAN+rVV10": 0.547}], "agreement": {"margin": 0.02, "r²SCAN+rVV10 against RPBE": {"on_each_member's_sign": {"agree": 4, "disagree": 0}, "on_each_pair's_order": {"agree": 6, "disagree": 0}, "mean_difference": -0.0085, "mean_absolute_difference_as_percent_of_the_mean_size": 15.9, "mean_absolute_difference_in_changes_between_members_as_percent_of_their_mean_size": 40.8}}}, {"quantity": "barrier for exchange with a surface atom, in eV", "methods_and_checks": ["Plane-wave PAW in the DFT code. Sites and paths were searched on a learned potential that was corrected to each member's first method, and were converged in every semilocal one, while any hybrid's values are single points. In an exchange the adatom takes a surface atom's place, and that atom becomes the adatom. On flat faces, mostly of metals, r²SCAN+rVV10's barriers have a median error of 26% against 87 measurements, which misses our mark of 20%. No strained, capped, alloyed or partly covered metal was among them."], "members": [{"member": "Co", "RPBE": 1.145, "r²SCAN+rVV10": 1.119}, {"member": "Mo", "RPBE": 1.561, "r²SCAN+rVV10": 1.408}, {"member": "Ru", "RPBE": 0.995, "r²SCAN+rVV10": 1.011}], "agreement": {"margin": 0.02, "r²SCAN+rVV10 against RPBE": {"on_each_member's_sign": {"agree": 3, "disagree": 0}, "on_each_pair's_order": {"agree": 3, "disagree": 0}, "mean_difference": -0.0543, "mean_absolute_difference_as_percent_of_the_mean_size": 5.3, "mean_absolute_difference_in_changes_between_members_as_percent_of_their_mean_size": 29.9}}}, {"quantity": "adsorption energy, in eV", "methods_and_checks": ["Plane-wave PAW in the DFT code. Sites and paths were searched on a learned potential that was corrected to each member's first method, and were converged in every semilocal one, while any hybrid's values are single points. An adsorption energy is from the clean slab and the free atom, and is negative where the atom binds. Against 26 measured adsorption energies of metal atoms, nearly all on metals, r²SCAN+rVV10's median error is 26% (0.53 eV; always guessing the measured median gives 15%), and it binds too strongly in 21. That misses our mark of 10%."], "members": [{"member": "Co", "RPBE": -3.936, "r²SCAN+rVV10": -4.487}, {"member": "Cu", "RPBE": -2.971, "r²SCAN+rVV10": -3.836}, {"member": "Mo", "RPBE": -4.539, "r²SCAN+rVV10": -4.393}, {"member": "Ru", "RPBE": -4.904, "r²SCAN+rVV10": -5.584}], "agreement": {"margin": 0.02, "r²SCAN+rVV10 against RPBE": {"on_each_member's_sign": {"agree": 4, "disagree": 0}, "on_each_pair's_order": {"agree": 5, "disagree": 1}, "mean_difference": -0.487, "mean_absolute_difference_as_percent_of_the_mean_size": 13.7, "mean_absolute_difference_in_changes_between_members_as_percent_of_their_mean_size": 49.4}}}]}